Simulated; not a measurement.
{"formula": "Zr5Mn4Pt", "space_group": "P4/mmm", "property": "electric field gradients and quadrupole couplings", "method": {"name": "r²SCAN", "program": "dft", "known_error": "These runs use the DFT code's usual PAW data, as the ground state did."}, "notes": ["The gradients are for atoms at rest. Vzz is the tensor's principal value of largest size. A coupling is the size of eQVzz/h, for the isotope's tabulated quadrupole moment Q (Stone, IAEA, INDC(NDS)-0833, 2021). A site's number counts its element's sites in the structure's order.", "Spin–orbit coupling is left out, which can move the gradients at and beside Pt. In our tests it moved some heavy elements' by next to nothing, and Bi's in Bi₂Se₃ by over half.", "We haven't compared a gradient at Pt with measurement, so the known error doesn't cover it.", "The gradients are those of the magnetic state, whose order, uneven filling of the orbitals or slight distortion can give a site a gradient or an asymmetry that the structure's symmetry forbids. Where it makes a site's atoms differ, the largest is given. An NQR line leaves out the hyperfine field of that order, which would split it.", "The remaining notes are on the crystal's structure and ground state.", "r²SCAN can give a metal moments that are too large, or that the real one lacks, and can choose the wrong order.", "r²SCAN's large moments on Mn made several metals' volumes over 5% too large in our tests."], "structure": {"cell": {"a": 3.274, "c": 17.543}, "sites": [["Zr", "1a", 0, 0, 0], ["Zr", "2g", 0, 0, 0.2014], ["Zr", "2g", 0, 0, 0.4022], ["Mn", "2h", 0.5, 0.5, 0.0996], ["Mn", "2h", 0.5, 0.5, 0.3038], ["Pt", "1d", 0.5, 0.5, 0.5]], "relaxed_in": "r²SCAN", "starting_structure": "a guess, made by putting other elements into a known structure and scaling its cell"}, "values": {"sites": {"Zr1": {"Vzz_1e21_V_per_m2": -1.96, "asymmetry": 0.0, "isotope": "91Zr", "quadrupole_coupling_size_MHz": 8.35, "highest_NQR_line_MHz": 2.51}, "Zr2": {"Vzz_1e21_V_per_m2": -3.11, "asymmetry": 0.0, "isotope": "91Zr", "quadrupole_coupling_size_MHz": 13.2, "highest_NQR_line_MHz": 3.97}, "Zr3": {"Vzz_1e21_V_per_m2": 0.58, "asymmetry": 0.0, "isotope": "91Zr", "quadrupole_coupling_size_MHz": 2.47, "highest_NQR_line_MHz": 0.742}, "Mn1": {"Vzz_1e21_V_per_m2": 0.26, "asymmetry": 0.0, "isotope": "55Mn", "quadrupole_coupling_size_MHz": 2.09, "highest_NQR_line_MHz": 0.628}, "Mn2": {"Vzz_1e21_V_per_m2": 1.34, "asymmetry": 0.0, "isotope": "55Mn", "quadrupole_coupling_size_MHz": 10.7, "highest_NQR_line_MHz": 3.21}, "Pt": {"Vzz_1e21_V_per_m2": -17.9, "asymmetry": 0.0, "Vzz_axis": "along c"}}}, "ground_state": {"method": "r²SCAN", "program": "dft", "energy_above_hull_meV_per_atom": 138, "magnetic_order": "antiferromagnetic"}, "notes_on_the_results": {"notes": ["By Löwdin's projections in the DFT code, Pt's d orbitals hold 8.96 electrons, and dxy + dx²−y² − (dxz + dyz)/2 − dz² is +0.04, with z along the axis of Vzz. These counts move charge from anions to cations, so they compare only between sites with like neighbours, and to about 0.03 electron. A positive imbalance makes Vzz more positive, but uneven p orbitals, which aren't counted, often outweigh it.", "The gradient at Pt is what is left of large parts that cancel.", "At Zr1, Zr2, Zr3, Mn1 and Mn2, a coarser mesh of k-points may change the gradient by up to a quarter, or by 0.04 × 10²¹ V/m² where it is small."]}, "run_times": {"this_property": ["r²SCAN single point with electric field gradients (20 atoms, 512 k-points, spin-polarised): 1.7 min on 16 vCPUs (Intel Xeon).", "r²SCAN single point with electric field gradients on a coarser k-mesh as a check (20 atoms, 242 k-points, spin-polarised): 6.8 min on 4 vCPUs (Intel Xeon).", "r²SCAN single point (20 atoms, 242 k-points, spin-polarised): 59 s on 16 vCPUs (AMD EPYC).", "Together these used 70 vCPU-minutes."]}}